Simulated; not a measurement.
{"series": "Exchange of X in HfX4 with NH3, in the gas", "what_changes": "the ligand X", "about": "These values are gathered from the members' own records, and the series may have further members that aren't given here. A pair of members is compared in the methods that have both. The methods disagree on it if two put it in opposite orders, each by more than any stated margin, and it's otherwise too close to tell if one is within that margin. Signs are counted likewise. A percentage is null where the mean size is within the margin. Agreement between methods doesn't show that they're right.", "quantities": [{"quantity": "the reaction's enthalpy at 298 K, in kJ/mol", "methods_and_checks": ["Single points, in Gaussian bases, on PBE0-D3(BJ) structures, with shared vibrational and spin–orbit terms. CCSD(T) is in a triple-zeta basis, with MP2's correction to quadruple zeta. A member may never have been made. The check that follows covers only the members that are marked as within it. On 30 measured exchange enthalpies (nearly all the mean, per ligand, of replacing all of a centre's halides, methyls or hydrides with HF or water), ωB97M-V is off by a mean of 5 kJ/mol (11%), and passes the marks that were set beforehand."], "members": [{"member": "HfH4 (X = H)", "ωB97M-V": -132.7, "PBE0-D3(BJ)": -131.7, "r²SCAN-D4": -143.2, "ωB97M(2)": -138.4, "CCSD(T)": -140.5}, {"member": "HfMe4 (X = Me)", "ωB97M-V": -116.9, "PBE0-D3(BJ)": -113.0, "r²SCAN-D4": -117.4, "ωB97M(2)": -119.5, "CCSD(T)": -122.4}, {"member": "HfEt4 (X = Et)", "ωB97M-V": -126.4, "PBE0-D3(BJ)": -121.9, "r²SCAN-D4": -125.8, "ωB97M(2)": -127.1, "CCSD(T)": -129.9}, {"member": "HfF4 (X = F)", "ωB97M-V": 104.1, "PBE0-D3(BJ)": 101.6, "r²SCAN-D4": 109.4, "ωB97M(2)": 104.1, "CCSD(T)": 108.2}, {"member": "HfCl4 (X = Cl)", "ωB97M-V": 73.3, "PBE0-D3(BJ)": 76.3, "r²SCAN-D4": 77.0, "ωB97M(2)": 74.9, "CCSD(T)": 74.0}, {"member": "HfBr4 (X = Br)", "ωB97M-V": 69.6, "PBE0-D3(BJ)": 75.7, "r²SCAN-D4": 74.2, "ωB97M(2)": 77.4, "CCSD(T)": 73.9}, {"member": "HfI4 (X = I)", "ωB97M-V": 52.9, "PBE0-D3(BJ)": 63.6, "r²SCAN-D4": 58.3, "ωB97M(2)": 66.2, "CCSD(T)": 62.8}, {"member": "Hf(NMe2)4 (X = NMe2, dimethylamido)", "ωB97M-V": 4.5, "PBE0-D3(BJ)": 6.8, "r²SCAN-D4": 5.5, "ωB97M(2)": 7.9, "CCSD(T)": 8.2}, {"member": "Hf(NEtMe)4 (X = NEtMe, ethylmethylamido)", "ωB97M-V": 3.9, "PBE0-D3(BJ)": 4.9, "r²SCAN-D4": 1.8, "ωB97M(2)": 6.9}, {"member": "Hf(NEt2)4 (X = NEt2, diethylamido)", "ωB97M-V": 2.5, "PBE0-D3(BJ)": 3.2, "r²SCAN-D4": -0.2, "ωB97M(2)": 6.0}, {"member": "Hf(OMe)4 (X = OMe, methoxo)", "ωB97M-V": 71.2, "PBE0-D3(BJ)": 70.3, "r²SCAN-D4": 73.6, "ωB97M(2)": 73.3, "CCSD(T)": 77.4}, {"member": "Hf(OEt)4 (X = OEt, ethoxo)", "ωB97M-V": 71.9, "PBE0-D3(BJ)": 71.2, "r²SCAN-D4": 73.8, "ωB97M(2)": 74.4, "CCSD(T)": 79.2}, {"member": "Hf(OiPr)4 (X = OiPr, isopropoxo)", "ωB97M-V": 73.5, "PBE0-D3(BJ)": 72.7, "r²SCAN-D4": 74.8, "ωB97M(2)": 76.6}, {"member": "Hf(OtBu)4 (X = OtBu, tert-butoxo)", "ωB97M-V": 77.1, "PBE0-D3(BJ)": 76.4, "r²SCAN-D4": 77.6, "ωB97M(2)": 81.0}], "agreement": {"margin": 4.0, "all methods": {"on_each_member's_sign": {"agree": 12, "disagree": 0, "too_close_to_tell": 2}, "on_each_pair's_order": {"agree": 73, "disagree": 2, "too_close_to_tell": 16}}, "PBE0-D3(BJ) against ωB97M-V": {"on_each_member's_sign": {"agree": 12, "disagree": 0, "too_close_to_tell": 2}, "on_each_pair's_order": {"agree": 75, "disagree": 0, "too_close_to_tell": 16}, "mean_difference": 1.97, "mean_absolute_difference_as_percent_of_the_mean_size": 4.0, "mean_absolute_difference_in_changes_between_members_as_percent_of_their_mean_size": 4.4}, "r²SCAN-D4 against ωB97M-V": {"on_each_member's_sign": {"agree": 12, "disagree": 0, "too_close_to_tell": 2}, "on_each_pair's_order": {"agree": 73, "disagree": 0, "too_close_to_tell": 18}, "mean_difference": 0.779, "mean_absolute_difference_as_percent_of_the_mean_size": 4.3, "mean_absolute_difference_in_changes_between_members_as_percent_of_their_mean_size": 4.9}, "ωB97M(2) against ωB97M-V": {"on_each_member's_sign": {"agree": 12, "disagree": 0, "too_close_to_tell": 2}, "on_each_pair's_order": {"agree": 75, "disagree": 0, "too_close_to_tell": 16}, "mean_difference": 2.51, "mean_absolute_difference_as_percent_of_the_mean_size": 5.4, "mean_absolute_difference_in_changes_between_members_as_percent_of_their_mean_size": 5.4}, "CCSD(T) against ωB97M-V": {"on_each_member's_sign": {"agree": 10, "disagree": 0}, "on_each_pair's_order": {"agree": 39, "disagree": 0, "too_close_to_tell": 6}, "mean_difference": 1.94, "mean_absolute_difference_as_percent_of_the_mean_size": 6.4, "mean_absolute_difference_in_changes_between_members_as_percent_of_their_mean_size": 6.6}}}, {"quantity": "the saddle point's enthalpy over the separate reactants at 298 K, in kJ/mol", "methods_and_checks": ["Single points, in Gaussian bases, on PBE0-D3(BJ) structures, with shared vibrational and spin–orbit terms. CCSD(T) is in a triple-zeta basis, with MP2's correction to quadruple zeta. A member may never have been made. The check that follows covers only the members that are marked as within it. A check on 9 measured activation energies (of β-hydride elimination from alkyls of B, Al and Ga, and of the decay of SiH4, Si2H6 and GeH4) missed its marks, as only 5 gave a saddle in PBE0. With ωB97M-V added for such saddles, 9 of the same cases give one, and ωB97M-V is off by a mean of 10 kJ/mol (6.3%), and most on Si2H6, whose saddle lies under its products. Its changes between like molecules are 83% off, and too few are clear for a verdict. Any complex of the two reactants isn't calculated here. Where a Lewis acid meets a base such as NH3 or H2O, the barrier from their complex can be higher by 100 kJ/mol or more."], "members": [{"member": "HfH4 (X = H)", "note": "The saddle lies below the separate reactants, which first bind to each other.", "ωB97M-V": -18.1, "PBE0-D3(BJ)": -33.4, "r²SCAN-D4": -41.5, "ωB97M(2)": -23.9, "CCSD(T)": -21.6}, {"member": "HfMe4 (X = Me)", "ωB97M-V": 34.3, "PBE0-D3(BJ)": 26.7, "r²SCAN-D4": 23.8, "ωB97M(2)": 33.0, "CCSD(T)": 30.9}, {"member": "HfEt4 (X = Et)", "ωB97M-V": 23.2, "PBE0-D3(BJ)": 16.1, "r²SCAN-D4": 13.2, "ωB97M(2)": 22.1, "CCSD(T)": 20.5}, {"member": "HfCl4 (X = Cl)", "note": "In enthalpy the saddle lies below the separate products, so parting those takes more than this barrier.", "ωB97M-V": 69.9, "PBE0-D3(BJ)": 64.3, "r²SCAN-D4": 63.6, "ωB97M(2)": 72.2, "CCSD(T)": 73.0}, {"member": "HfBr4 (X = Br)", "ωB97M-V": 73.3, "PBE0-D3(BJ)": 65.3, "r²SCAN-D4": 63.1, "ωB97M(2)": 79.6, "CCSD(T)": 76.1}, {"member": "HfI4 (X = I)", "ωB97M-V": 69.9, "PBE0-D3(BJ)": 58.8, "r²SCAN-D4": 53.7, "ωB97M(2)": 78.3, "CCSD(T)": 74.7}, {"member": "Hf(NMe2)4 (X = NMe2, dimethylamido)", "ωB97M-V": 8.7, "PBE0-D3(BJ)": 5.3, "r²SCAN-D4": 3.7, "ωB97M(2)": 9.9, "CCSD(T)": 8.2}, {"member": "Hf(NEtMe)4 (X = NEtMe, ethylmethylamido)", "ωB97M-V": 8.2, "PBE0-D3(BJ)": 3.9, "r²SCAN-D4": 1.9, "ωB97M(2)": 9.4}, {"member": "Hf(NEt2)4 (X = NEt2, diethylamido)", "ωB97M-V": 15.4, "PBE0-D3(BJ)": 10.9, "r²SCAN-D4": 9.1, "ωB97M(2)": 17.5}, {"member": "Hf(OMe)4 (X = OMe, methoxo)", "note": "In enthalpy the saddle lies below the separate products, so parting those takes more than this barrier.", "ωB97M-V": 35.2, "PBE0-D3(BJ)": 30.4, "r²SCAN-D4": 27.7, "ωB97M(2)": 36.2, "CCSD(T)": 39.3}, {"member": "Hf(OEt)4 (X = OEt, ethoxo)", "note": "In enthalpy the saddle lies below the separate products, so parting those takes more than this barrier.", "ωB97M-V": 35.8, "PBE0-D3(BJ)": 34.4, "r²SCAN-D4": 32.6, "ωB97M(2)": 37.9, "CCSD(T)": 40.5}, {"member": "Hf(OiPr)4 (X = OiPr, isopropoxo)", "note": "In enthalpy the saddle lies below the separate products, so parting those takes more than this barrier.", "ωB97M-V": 34.4, "PBE0-D3(BJ)": 32.5, "r²SCAN-D4": 30.9, "ωB97M(2)": 37.6}, {"member": "Hf(OtBu)4 (X = OtBu, tert-butoxo)", "note": "In enthalpy the saddle lies below the separate products, so parting those takes more than this barrier.", "ωB97M-V": 28.2, "PBE0-D3(BJ)": 26.4, "r²SCAN-D4": 25.1, "ωB97M(2)": 32.9}], "agreement": {"margin": 4.0, "all methods": {"on_each_member's_sign": {"agree": 11, "disagree": 0, "too_close_to_tell": 2}, "on_each_pair's_order": {"agree": 66, "disagree": 1, "too_close_to_tell": 11}}, "PBE0-D3(BJ) against ωB97M-V": {"on_each_member's_sign": {"agree": 12, "disagree": 0, "too_close_to_tell": 1}, "on_each_pair's_order": {"agree": 66, "disagree": 0, "too_close_to_tell": 12}, "mean_difference": -5.91, "mean_absolute_difference_as_percent_of_the_mean_size": 16.9, "mean_absolute_difference_in_changes_between_members_as_percent_of_their_mean_size": 14.6}, "r²SCAN-D4 against ωB97M-V": {"on_each_member's_sign": {"agree": 11, "disagree": 0, "too_close_to_tell": 2}, "on_each_pair's_order": {"agree": 66, "disagree": 0, "too_close_to_tell": 12}, "mean_difference": -8.58, "mean_absolute_difference_as_percent_of_the_mean_size": 24.5, "mean_absolute_difference_in_changes_between_members_as_percent_of_their_mean_size": 20.0}, "ωB97M(2) against ωB97M-V": {"on_each_member's_sign": {"agree": 13, "disagree": 0}, "on_each_pair's_order": {"agree": 66, "disagree": 0, "too_close_to_tell": 12}, "mean_difference": 1.87, "mean_absolute_difference_as_percent_of_the_mean_size": 9.0, "mean_absolute_difference_in_changes_between_members_as_percent_of_their_mean_size": 13.1}, "CCSD(T) against ωB97M-V": {"on_each_member's_sign": {"agree": 9, "disagree": 0}, "on_each_pair's_order": {"agree": 30, "disagree": 0, "too_close_to_tell": 6}, "mean_difference": 1.04, "mean_absolute_difference_as_percent_of_the_mean_size": 8.0, "mean_absolute_difference_in_changes_between_members_as_percent_of_their_mean_size": 11.6}}}]}